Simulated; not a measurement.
{"property": "the formation energy of a kink in a step, from a kinked vicinal face", "crystal": "fcc Rh", "terrace": "(100)", "step": "the step along [011]", "kinked_faces": "(11 -2 1)", "series": ["Kinks in the step along [011] on Rh(100), by the kinks' spacing", "Kinks every 3 periods in the step along [011] between the (100) terraces of fcc crystals, by the crystal"], "method": "Plane-wave PAW DFT in VASP 6.6.1, in r²SCAN+rVV10, PBEsol, RPBE and LDA, with the dataset Rh (made for PBE), a cutoff of 400 eV and 0.3 eV of first-order Methfessel–Paxton smearing, from which the energies are extrapolated to none. In rVV10, b is 11.95. PBEsol relaxed the atoms, keeping their symmetry, until no force passed 0.009 eV/Å, with rough real-space projectors and at least 9 k-points in the whole zone. Each method's energy is a single point on that structure, stretched to the method's own bulk lattice, on at least 48 k-points in PBEsol and as dense a mesh in the others. Each slab's energy includes a small correction for the truncation of its Ewald sum. The runs have no spin. There is no spin–orbit, zero-point or thermal term. No reconstruction was tried, though some real faces and edges have one.", "definitions": "At a kink a step moves sideways by one row of atoms. Its energy is that of a vicinal face with regularly kinked steps, less that of its terraces, from flat slabs, and less that of the same length of straight step, from a vicinal face with nearly the same terraces' width and thickness. It includes the kinks' interaction at this spacing. The distance between thermal kinks is an estimate for independent single kinks with no vibrational entropy: a × (1 + exp(ε/kT)/2), where a is the spacing of the edge's atoms and ε is the kink's energy. Each slab was cut from the bulk crystal with a centre of inversion, so that its two faces are alike, and no atom is held. Lengths are in Å, and atoms are listed from the outermost in. Neighbours are those within 3.20 Å as cut. An atom's move and the mean change in its distances to them are from the slab as cut. Its d centre is the mean energy of its filled d states, relative to the Fermi level.", "kink_energy_meV": {"r²SCAN+rVV10": 211, "PBEsol": 228, "RPBE": 172, "LDA": 243}, "changes_in_PBEsol's_kink_energy_in_numerical_checks": {"slabs about 9.5 Å thick in place of 12.5": "+42 meV (19%)", "a k-mesh about 1.25 times as coarse each way": "-12 meV (5%)", "slabs about 18 Å thick in place of 12.5": "+14 meV (6%)"}, "trial_with_spin": "In r²SCAN+rVV10, on the relaxation's k-mesh and begun with 1 μB on each transition-metal atom, the thinner kinked slab kept no moment over 0.05 μB.", "mean_distance_between_thermal_kinks_nm": {"25 °C": {"r²SCAN+rVV10": 480.0, "PBEsol": 950.0, "RPBE": 110.0, "LDA": 1700.0}, "200 °C": {"r²SCAN+rVV10": 24.0, "PBEsol": 36.0, "RPBE": 9.4, "LDA": 52.0}, "400 °C": {"r²SCAN+rVV10": 5.3, "PBEsol": 7.0, "RPBE": 2.9, "LDA": 9.1}}, "straight_step's_energy_at_this_thickness_meV_per_period": {"r²SCAN+rVV10": 209, "PBEsol": 223, "RPBE": 159, "LDA": 239}, "in_PBEsol": {"kinked_slabs": [{"kinks'_spacing_ang": 8.0, "terraces'_mean_width_ang": 9.8, "missing_neighbours_per_kink_beyond_the_straight_step's": 1.0, "fall_in_the_kink's_energy_by_relaxation_meV": 50, "face": "(11 -2 1)", "atoms": {"Rh": 73}, "thickness_in_the_terrace's_layers": 6.6, "cell_ang": [[8.439, 0.0, 0.0], [1.688, 9.473, 0.0], [0.0, 0.0, 24.1]], "upper_face's_atoms_that_lack_neighbours": ["Rh at 5.10 1.32 17.94; 6 neighbours; moved by +0.04 -0.04 -0.16; bonds -2.9%; d centre -2.22 eV", "Rh at 7.59 0.50 17.78; 7 neighbours; moved by -0.01 -0.03 -0.15; bonds -2.3%; d centre -2.36 eV", "Rh at 3.34 9.16 17.64; 7 neighbours; moved by -0.03 -0.01 -0.12; bonds -1.9%; d centre -2.31 eV", "Rh at 5.90 8.36 17.49; 8 neighbours; moved by -0.01 +0.01 -0.11; bonds -1.3%; d centre -2.43 eV", "Rh at 8.43 7.52 17.33; 8 neighbours; moved by -0.01 +0.00 -0.10; bonds -1.2%; d centre -2.40 eV", "Rh at 2.52 6.70 17.17; 8 neighbours; moved by -0.01 +0.01 -0.09; bonds -1.3%; d centre -2.42 eV", "Rh at 5.06 5.89 17.02; 8 neighbours; moved by -0.01 +0.02 -0.08; bonds -1.1%; d centre -2.41 eV", "Rh at 7.60 5.06 16.85; 8 neighbours; moved by +0.01 +0.02 -0.07; bonds -1.3%; d centre -2.44 eV", "Rh at 1.70 4.23 16.70; 8 neighbours; moved by +0.01 +0.02 -0.06; bonds -1.3%; d centre -2.44 eV", "Rh at 4.23 3.38 16.59; 9 neighbours; moved by +0.01 +0.00 +0.00; bonds -0.6%; d centre -2.57 eV", "Rh at 6.77 2.58 16.46; 10 neighbours; moved by +0.02 +0.02 +0.03; bonds -0.5%; d centre -2.74 eV", "Rh at 0.86 1.75 16.28; 10 neighbours; moved by +0.01 +0.02 +0.03; bonds -0.5%; d centre -2.77 eV", "Rh at 3.35 0.92 16.11; 11 neighbours; moved by -0.03 +0.02 +0.02; bonds -0.7%; d centre -3.00 eV"]}], "straight_slab": {"terraces'_width_ang": 9.3, "face": "(7 -1 1)", "atoms": {"Rh": 23}, "thickness_in_the_terrace's_layers": 6.6, "cell_ang": [[2.669, 0.0, 0.0], [1.334, 9.529, 0.0], [0.0, 0.0, 23.6]], "upper_face's_atoms_that_lack_neighbours": ["Rh at 1.33 0.16 17.47; 7 neighbours; moved by +0.00 -0.03 -0.14; bonds -2.0%; d centre -2.31 eV", "Rh at 2.67 7.10 16.99; 8 neighbours; moved by +0.00 +0.00 -0.10; bonds -1.3%; d centre -2.40 eV", "Rh at 2.67 4.50 16.49; 8 neighbours; moved by +0.00 +0.02 -0.06; bonds -1.3%; d centre -2.44 eV", "Rh at 2.67 1.88 16.07; 10 neighbours; moved by +0.00 +0.02 +0.04; bonds -0.3%; d centre -2.72 eV"]}}, "bulk_lattices_ang": {"r²SCAN+rVV10": {"a": 3.795}, "PBEsol": {"a": 3.774}, "RPBE": {"a": 3.848}, "LDA": {"a": 3.754}}, "run_times": ["r²SCAN+rVV10 fit of a bulk lattice, in VASP (1 atoms): 94 s on 16 vCPUs (AMD EPYC).", "PBEsol fit of a bulk lattice, in VASP (1 atoms): 28 s on 16 vCPUs (Intel Xeon).", "RPBE fit of a bulk lattice, in VASP (1 atoms): 28 s on 16 vCPUs (AMD EPYC).", "LDA fit of a bulk lattice, in VASP (1 atoms): 46 s on 16 vCPUs (AMD EPYC).", "PBEsol relaxation of a slab, in VASP, 13 runs (4 to 23 atoms): 57 to 825 s each on 16 vCPUs (AMD EPYC, Intel Xeon).", "r²SCAN+rVV10 single point of a slab, in VASP, 12 runs (4 to 23 atoms): 177 to 1,624 s each on 16 vCPUs (AMD EPYC, Intel Xeon).", "PBEsol relaxation of a slab, in VASP, 4 runs (33 to 105 atoms): 373 to 2,640 s each on 32 vCPUs (AMD EPYC, Intel Xeon).", "r²SCAN+rVV10 single point of a slab, in VASP, 2 runs (55 to 73 atoms): 998 to 8,990 s each on 32 vCPUs (AMD EPYC).", "PBEsol single point of a slab, in VASP, 14 runs (4 to 23 atoms): 65 to 809 s each on 16 vCPUs (AMD EPYC, Intel Xeon).", "PBEsol single point of a slab, in VASP, 5 runs (33 to 105 atoms): 724 to 8,025 s each on 32 vCPUs (AMD EPYC, Intel Xeon).", "RPBE single point of a slab, in VASP, 12 runs (4 to 23 atoms): 51 to 643 s each on 16 vCPUs (AMD EPYC).", "RPBE single point of a slab, in VASP (73 atoms): 4,692 s on 32 vCPUs (AMD EPYC).", "LDA single point of a slab, in VASP, 12 runs (4 to 23 atoms): 69 to 646 s each on 16 vCPUs (AMD EPYC, Intel Xeon).", "LDA single point of a slab, in VASP (73 atoms): 4,603 s on 32 vCPUs (AMD EPYC)."]}